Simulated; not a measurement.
{"formula": "BaPt2GeSb", "space_group": "P2_1/m", "property": "Mössbauer parameters", "of": {"nucleus": "121Sb"}, "method": {"name": "r²SCAN", "program": "dft", "known_error": "In our tests its isomer shifts missed 16 measured ones by 0.5 mm/s on average, and its quadrupole couplings missed 83 measured ones of various elements, three of them Sb's, by 10% in the median."}, "notes": ["The parameters are for atoms at rest. Velocities are for the γ ray of 37.13 keV. The coupling is eQVzz, for the ground level's tabulated quadrupole moment Q of −543 mb (Stone, IAEA, INDC(NDS)-0833, 2021).", "The isomer shift is against InSb, from the density at the nucleus by a straight line that is fitted to the measured shifts of 16 sites. In our tests that line put InSb itself at +0.47 mm/s, and not at zero. How well it ranks similar crystals hasn't been tested.", "Spin–orbit coupling is left out, which can move the gradients at and beside Pt and Sb. In our tests it moved some heavy elements' by next to nothing, and Bi's in Bi₂Se₃ by over half."], "structure": {"cell": {"a": 4.671, "b": 4.62, "c": 10.502, "beta": 91.43}, "sites": [["Ba", "2e", 0.2404, 0.25, 0.2605], ["Pt", "2e", 0.257, 0.25, 0.6053], ["Pt", "2e", 0.8036, 0.25, 0.0033], ["Ge", "2e", 0.7525, 0.25, 0.4998], ["Sb", "2e", 0.2888, 0.25, 0.8725]], "relaxed_in": "r²SCAN", "starting_structure": "a calculated one from the Open Quantum Materials Database"}, "values": {"sites": {"Sb": {"isomer_shift_mm_per_s": 0.79, "quadrupole_coupling_mm_per_s": -3.61, "Vzz_1e21_V_per_m2": 8.25, "asymmetry": 0.2, "Vzz_axis": "at 76° to its shortest bond (to Pt)"}}}, "ground_state": {"method": "r²SCAN", "program": "dft", "energy_above_hull_meV_per_atom": 13, "magnetic_order": "none"}, "notes_on_the_results": {"notes": ["By Löwdin's projections, Sb's valence shell holds 1.57 s and 3.38 p electrons, of which the p orbital along the axis of Vzz holds 1.09 electrons, and the two across it 1.15 each on average. These counts move charge from anions to cations, so they compare only between sites with like neighbours, and to about 0.03 electron. In our tests an imbalance of under 0.2 electron followed the gradient poorly. In a few test crystals an s electron was worth about −19 mm/s of shift, and a p electron +1."]}, "run_times": {"this_property": ["r²SCAN single point with electric field gradients, 2 runs (10 atoms): 24 s (800 k-points) and 44 s (1,728 k-points) on 16 vCPUs (AMD EPYC).", "r²SCAN single point (10 atoms, 384 k-points): 21 s on 16 vCPUs (AMD EPYC).", "Together these used 24 vCPU-minutes."]}}